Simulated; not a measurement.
{"formula": "CaSb3O(PO4)3", "space_group": "P2_1/m", "property": "refractive index and optical absorption", "method": {"name": "r²SCAN by independent particles, moved to HSE06's gap, without excitons, local fields, phonons or spin–orbit coupling", "program": "dft", "known_error": "In our tests on 54 crystals with direct gaps over 1.2 eV, it missed the refractive index measured below the gap by 3% on average, while Abbe numbers were about a quarter too high, and absorption near the edge was often only half the measured."}, "notes": ["If p, d or f levels of Sb form a band edge, spin–orbit coupling mixes them, which can brighten a weak or forbidden transition, though not one that parity forbids, and can shrink the spread between polarisations.", "The onsets share the error of HSE06's gap. In our tests on 31 oxides and halides of Zn, Cd, Ga, In, Ge, Sn or Sb, HSE06's gap was nearly always narrower than the measured one, by 0.55 eV on average.", "Coordinates of k are in the reciprocal axes of the conventional cell.", "The remaining notes are on the crystal's structure and ground state.", "The gap in r²SCAN is typically 20 to 30% too narrow, by our tests."], "caution": "The crystal's structure or ground state is in some doubt; see the notes after the results.", "structure": {"cell": {"a": 8.326, "b": 6.89, "c": 10.958, "beta": 104.79}, "sites": [["Ca", "2e", 0.3789, 0.25, 0.8046], ["Sb", "2a", 0, 0, 0], ["Sb", "2e", 0.3449, 0.25, 0.2453], ["Sb", "2e", 0.7482, 0.25, 0.4304], ["P", "2e", 0.1742, 0.25, 0.5111], ["P", "2e", 0.6903, 0.25, 0.0941], ["P", "2e", 0.7532, 0.25, 0.7445], ["O", "2e", -0.0103, 0.25, 0.4384], ["O", "2e", 0.1279, 0.25, 0.1244], ["O", "2e", 0.2724, 0.25, 0.4098], ["O", "2e", 0.515, 0.25, 0.0085], ["O", "2e", 0.6854, 0.25, 0.2342], ["O", "2e", 0.8352, 0.25, 0.6359], ["O", "2e", 0.9024, 0.25, 0.8642], ["O", "4f", 0.2199, 0.5587, 0.9232], ["O", "4f", 0.224, 0.0744, 0.6003], ["O", "4f", 0.3609, 0.5751, 0.2509]], "relaxed_in": "r²SCAN", "starting_structure": "a calculated one from the Materials Project"}, "values": {"refractive_index_at_long_wavelengths": 1.88, "electronic_permittivity": 3.52, "refractive_index_at_589_nm": 1.93, "refractive_index_at_589_nm_by_polarisation": {"at 34° from a": 1.85, "along b": 1.96, "at 49° from c": 1.98}, "birefringence_at_long_wavelengths": 0.105, "birefringence_at_589_nm": 0.131, "abbe_number": 19, "onset_of_direct_absorption_at_1_per_μm_eV": 3.26, "onset_above_band_gap_eV": 0.02, "onset_of_direct_absorption_at_10_per_μm_eV": 4.12, "direct_absorption_at_589_nm_per_μm": 0, "efficiency_of_an_ideal_solar_cell_0.5_μm_thick_by_direct_absorption_percent": 2.3}, "ground_state": {"method": "r²SCAN", "program": "dft", "energy_above_hull_meV_per_atom": 138, "magnetic_order": "none"}, "notes_on_the_results": {"notes": ["Every transition is moved up by 0.70 eV, which makes the least direct gap 3.24 eV, as in HSE06. That is also its band gap, to within 0.02 eV.", "The transition across r²SCAN's least direct gap, at the zone-boundary point k = (0, 0, 0.5), is weak: its Kane energy 2|p|²/m is 0.30 eV, as a mean over polarisations. The first transition at that point whose mean Kane energy is 1 eV or more lies 0.84 eV higher.", "Some polarisation reaches 1 per μm at 3.24 eV, and at 4.29 eV all of them do, a spread of 1.05 eV. The first polarisation lies along b and the last at 36° from c, 90° apart.", "Up to 10 eV, the mean ε₂, smoothed by 0.1 eV, has 5 peaks, of which the lowest in energy and the most prominent are 0.37 at 3.4 eV, 1.8 at 4.3 eV, 3.1 at 5.6 eV and 3.2 at 8.1 eV.", "The remaining notes are on the crystal's structure and ground state.", "Started from a learned potential's guess instead, DFT relaxes the crystal into another form, with space group P2_1/m and 15.20 Å³ per atom, which is 39 meV per atom lower, and which the energy above the hull doesn't count."]}, "run_times": {"this_property": ["HSE06 single point with band energies (40 atoms, 18 k-points, bands at 5 k-points): 43 s on 32 vCPUs (Intel Xeon).", "r²SCAN single point with independent-particle optics (40 atoms, 36 k-points, 18-point k-mesh for the optics, 284 bands, k·p interpolation between the k-points): 1.7 min on 16 vCPUs (Intel Xeon).", "r²SCAN single point with independent-particle optics (40 atoms, 36 k-points, 1 k-point for the optics, 75 empty bands): 36 s on 16 vCPUs (Intel Xeon).", "Together these used 60 vCPU-minutes."]}}